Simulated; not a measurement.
{"formula": "Hg4NiF10", "space_group": "C2/m", "property": "band gap", "method": {"name": "HSE06, without phonons or spin–orbit coupling, but for the values that name the coupling", "program": "dft", "known_error": "In our tests on 44 magnetic insulators of 3d metals, HSE06 missed the measured gap, mostly an edge of absorption, by 0.7 eV on average, and was usually too wide."}, "notes": ["Whether the gap is direct is judged in the zone of the magnetic cell, which is twice as large as the crystal's primitive cell and folds its bands.", "That is with the moments along c, and is only an estimate, since a magnet's band edges may be other states in the two methods.", "The remaining notes are on the crystal's structure and ground state.", "r²SCAN+U can choose the wrong magnetic order, or give one to a crystal that really has none."], "structure": {"cell": {"a": 6.444, "b": 4.1, "c": 15.675, "beta": 100.68}, "sites": [["Hg", "4i", 0.2029, 0, 0.6054], ["Hg", "4i", 0.3889, 0, 0.185], ["Ni", "2a", 0, 0, 0], ["F", "4i", 0.0266, 0, 0.1279], ["F", "4i", 0.1511, 0, 0.4477], ["F", "4i", 0.2529, 0, 0.7617], ["F", "4i", 0.3288, 0, 0.0356], ["F", "4i", 0.4429, 0, 0.3411]], "relaxed_in": "r²SCAN+U (U = 2.4 eV on Ni)", "starting_structure": "a calculated one from the Alexandria database"}, "values": {"band_gap_eV": 2.26, "gap_type": "direct", "least_direct_gap_eV": 2.26, "band_gap_with_spin_orbit_eV": 2.26, "sizes_of_the_largest_moments_within_atomic_spheres_μB": {"Ni": 1.76}}, "ground_state": {"method": "r²SCAN+U", "program": "dft", "energy_above_hull_meV_per_atom": 62, "band_gap_eV": 1.29, "band_gap_with_spin_orbit_eV": 1.29, "magnetic_order": "antiferromagnetic"}, "notes_on_the_results": {"notes": ["Spin–orbit coupling doesn't change the gap in r²SCAN+U on this structure, and so is taken not to change HSE06's."]}, "run_times": {"this_property": ["HSE06 single point with band energies (30 atoms, 25 k-points, bands at 5 k-points, spin-polarised): 55 s on 32 vCPUs (Intel Xeon)."]}}